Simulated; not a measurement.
{"formula": "Ca3Ag2Al7", "space_group": "R-3m", "property": "shifts of the vibrations at Γ with pressure", "method": {"name": "harmonic modes at Γ, from force constants by perturbation theory in r²SCAN, in cells with 2% less and more volume, with the shape and atoms relaxed", "program": "The DFT code, with our own scripts for the modes and their slopes", "known_error": "In our only test on a metal, Sb, the slope was nearly twice the measured one, while in 14 insulators without moments, half of 62 measured slopes, all under 10 cm⁻¹ per GPa, were met within 0.4."}, "notes": ["A Grüneisen parameter is −d ln ν/d ln V, and a slope is that times the frequency over the bulk modulus, both at zero pressure and 0 K.", "In our tests, two codes' Grüneisen parameters differed by up to 0.15 for lines above 170 cm⁻¹, and mostly by up to 0.4 for those from 90 to 150, and none under 90 was compared. For a line near 90 cm⁻¹ that pressure softens fast, they were −5.9 and −4.4.", "In our tests on 20 non-magnetic metals in r²SCAN, 1.5 times the k-points along each axis changed the highest line's Grüneisen parameter by 3% or less in 18, and by 10 and 14% in the other two.", "The k-points can move a metal's low modes far: in our tests a denser mesh raised one by half in one metal, and made a large imaginary one real in another."], "caution": "Some of these results are doubtful; see the notes after them.", "structure": {"cell": {"a": 5.602, "c": 26.724}, "sites": [["Ca", "3a", 0, 0, 0], ["Ca", "6c", 0, 0, 0.1435], ["Ag", "6c", 0, 0, 0.3355], ["Al", "3b", 0, 0, 0.5], ["Al", "18h", 0.1693, 0.8307, 0.4151]], "relaxed_in": "r²SCAN", "starting_structure": "a measured one from the Crystallography Open Database"}, "values": {"highest_mode_slope_cm-1_per_GPa": 10.4, "highest_mode_gruneisen_parameter": 1.97, "least_gruneisen_parameter_of_modes_from_50_cm-1": 0.62, "modes": [{"frequency_cm-1": 86, "symmetry": "Eg", "allowed_in": "Raman", "gruneisen_parameter": 2.1, "slope_cm-1_per_GPa": 2.6, "kinetic_energy_and_motion": "Ag 96%"}, {"frequency_cm-1": 96, "symmetry": "Eu", "allowed_in": "infrared", "gruneisen_parameter": 1.5, "slope_cm-1_per_GPa": 2.1, "kinetic_energy_and_motion": "Ag 50%, Al 27%, Ca 23%"}, {"frequency_cm-1": 115, "symmetry": "A2u", "allowed_in": "infrared", "gruneisen_parameter": 1.5, "slope_cm-1_per_GPa": 2.5, "kinetic_energy_and_motion": "Ca 80%, Ag 20%"}, {"frequency_cm-1": 123, "symmetry": "A1g", "allowed_in": "Raman", "gruneisen_parameter": 1.9, "slope_cm-1_per_GPa": 3.4, "kinetic_energy_and_motion": "Ag 98%"}, {"frequency_cm-1": 128, "symmetry": "Eg", "allowed_in": "Raman", "gruneisen_parameter": 1.3, "slope_cm-1_per_GPa": 2.4, "kinetic_energy_and_motion": "Al 84%, Ca 16%"}, {"frequency_cm-1": 167, "symmetry": "Eu", "allowed_in": "infrared", "gruneisen_parameter": 2.1, "slope_cm-1_per_GPa": 5.2, "kinetic_energy_and_motion": "Ca 90%"}, {"frequency_cm-1": 168, "symmetry": "A2u", "allowed_in": "infrared", "gruneisen_parameter": 1.6, "slope_cm-1_per_GPa": 3.9, "kinetic_energy_and_motion": "Ca 67%, Ag 26%"}, {"frequency_cm-1": 177, "symmetry": "A2g", "allowed_in": "neither Raman nor infrared", "gruneisen_parameter": 0.64, "slope_cm-1_per_GPa": 1.6, "kinetic_energy_and_motion": "Al 100%"}, {"frequency_cm-1": 178, "symmetry": "A1u", "allowed_in": "neither Raman nor infrared", "gruneisen_parameter": 0.62, "slope_cm-1_per_GPa": 1.6, "kinetic_energy_and_motion": "Al 100%"}, {"frequency_cm-1": 184, "symmetry": "A1g", "allowed_in": "Raman", "gruneisen_parameter": 1.53, "slope_cm-1_per_GPa": 4.1, "kinetic_energy_and_motion": "Ca 100%"}, {"frequency_cm-1": 197, "symmetry": "Eu", "allowed_in": "infrared", "gruneisen_parameter": 1.58, "slope_cm-1_per_GPa": 4.5, "kinetic_energy_and_motion": "Al 61%, Ca 39%"}, {"frequency_cm-1": 209, "symmetry": "Eg", "allowed_in": "Raman", "gruneisen_parameter": 1.46, "slope_cm-1_per_GPa": 4.4, "kinetic_energy_and_motion": "Ca 71%, Al 29%"}, {"frequency_cm-1": 210, "symmetry": "Eu", "allowed_in": "infrared", "gruneisen_parameter": 1.41, "slope_cm-1_per_GPa": 4.3, "kinetic_energy_and_motion": "Al 84%, Ca 16%"}, {"frequency_cm-1": 217, "symmetry": "A2u", "allowed_in": "infrared", "gruneisen_parameter": 1.84, "slope_cm-1_per_GPa": 5.8, "kinetic_energy_and_motion": "Al 64%, Ca 27%"}, {"frequency_cm-1": 234, "symmetry": "Eg", "allowed_in": "Raman", "gruneisen_parameter": 1.56, "slope_cm-1_per_GPa": 5.3, "kinetic_energy_and_motion": "Al 94%"}, {"frequency_cm-1": 235, "symmetry": "Eu", "allowed_in": "infrared", "gruneisen_parameter": 1.79, "slope_cm-1_per_GPa": 6.1, "kinetic_energy_and_motion": "Al 95%"}, {"frequency_cm-1": 249, "symmetry": "A1g", "allowed_in": "Raman", "gruneisen_parameter": 1.65, "slope_cm-1_per_GPa": 5.9, "kinetic_energy_and_motion": "Al 100%"}, {"frequency_cm-1": 263, "symmetry": "Eg", "allowed_in": "Raman", "gruneisen_parameter": 2.0, "slope_cm-1_per_GPa": 7.6, "kinetic_energy_and_motion": "Al 90%"}, {"frequency_cm-1": 266, "symmetry": "Eu", "allowed_in": "infrared", "gruneisen_parameter": 2.05, "slope_cm-1_per_GPa": 7.9, "kinetic_energy_and_motion": "Al 95%"}, {"frequency_cm-1": 293, "symmetry": "A2u", "allowed_in": "infrared", "gruneisen_parameter": 1.93, "slope_cm-1_per_GPa": 8.2, "kinetic_energy_and_motion": "Al 92%"}, {"frequency_cm-1": 361, "symmetry": "A1g", "allowed_in": "Raman", "gruneisen_parameter": 1.92, "slope_cm-1_per_GPa": 10.0, "kinetic_energy_and_motion": "Al 98%"}, {"frequency_cm-1": 363, "symmetry": "A2u", "allowed_in": "infrared", "gruneisen_parameter": 1.97, "slope_cm-1_per_GPa": 10.4, "kinetic_energy_and_motion": "Al 100%"}], "bulk_modulus_GPa": 69, "percent_change_of_axes_for_1_percent_of_volume": {"a": 0.36, "c": 0.28}}, "ground_state": {"method": "r²SCAN", "program": "dft", "energy_above_hull_meV_per_atom": 0, "magnetic_order": "none"}, "notes_on_the_results": {"notes": ["If it's really a metal, free electrons largely hide the infrared lines.", "A separate calculation of its harmonic spectrum, by frozen waves, found no imaginary mode at its own wavevectors."]}, "run_times": {"this_property": ["r²SCAN relaxation in a fixed cell, 5 runs (12 atoms, 392 k-points): from 8 s to 13 s (both of those: 3 steps) on 16 vCPUs (AMD EPYC), summing to 51 s.", "r²SCAN DFPT Γ-point phonons with their ground state, 3 runs (12 atoms, 392 k-points): 9.0 to 11 min each on 16 vCPUs (AMD EPYC), summing to 31 min.", "Together these used 8.6 vCPU-hours."]}}